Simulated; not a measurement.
{"property": "XPS core-level shifts at a defect", "host": "zinc-blende ZnSe", "formula": "ZnSe", "space_group": "F-43m", "defect": "Pb on a site of Zn", "symbol": "Pb_Zn(+2)", "charge": 2, "series": ["Core-level shifts of the host's atoms around a guest on a site of Zn in zinc-blende ZnSe"], "method": "Every value is calculated by DFT, and not measured, in the plane-wave PAW program VASP 6.6.1. The cell has 216 sites, on a lattice from r²SCAN in our DFT code, with one mean-value k-point, a cutoff of 320 eV, a finer grid for the density than usual and the PAW files Pb_d, Se_GW and Zn. The start is the lowest state of this charge in an earlier search of many sites, shapes and spins, in r²SCAN and HSE06. Its relaxation is in the meta-GGA r²SCAN, as a closed shell. That state's bonds, charges and core levels are used to choose at most three atoms, within 5.5 Å of the defect. On that structure, r²SCAN, the screened hybrid HSE06 and the GGA PBEsol give each one's binding energy as the difference of two total energies (ΔSCF), without and with a whole core hole. Its electron leaves the cell, the valence electrons relax, and the atoms and the other core electrons are held. The hole has no spin, and there is no spin–orbit coupling. Such an energy holds a constant of the PAW file, so only its shift is given, from a reference in the same supercell. Our own code aligns each cell with the perfect one by its far atoms' core levels, and takes out the potential of a charged defect's images, as Kumagai and Oba's point charges (Phys. Rev. B 89, 195205) in the crystal's calculated static permittivity. Bader charges are from critic2, with the smooth valence density summed in the whole density's basins, so they can differ from all-electron ones. The warm-ups start from neutral atoms' density, which in a charged cell draws a harmless warning from VASP's mixer (BRMIX).", "definitions": "A positive shift is to a higher binding energy. It's that between two peaks of one sample, with one Fermi level, in the limit of few defects. A defect that moves the Fermi level also moves all the peaks together, which isn't counted. A charged defect's own potential is counted, with no screening by free carriers or by a nearby defect of the other sign. The initial-state part is from the Kohn–Sham core level in the ground state, and the screening part is the rest, which is negative where the electrons screen the hole better than at the reference. The final state is the one that an SCF with a closed shell reached, and there are no satellites, widths or intensities. Few atoms lie beside a dilute defect, so a shift doesn't show that its peak could be seen. A small v is a vacancy.", "lab_check": "This method missed its lab check, whose mark was a mean miss of 25%. On 36 shifts of a host's atom with one or two known bonds changed, r²SCAN's mean miss was 0.63 eV, or 56% of the measured shifts' mean size (59% in HSE06 and 52% in PBEsol). Of the 34 that were measured at 0.3 eV or more, it gave 33 the right sign and 1 almost no shift, but it gave the smaller shift of Si–H in silicon the wrong sign. All are lines of O, C, Si, Ge or As, so no metal's line was checked, and none was measured at a lone defect in a bulk crystal. They are of the same bond at a surface, at an interface or in a film, where its strain, screening and charge differ. Our shift was too large in 13 of the 14 where our defect was charged (mostly O–H), and too small in 15 of the 22 where it was neutral. On 6 shifts between two forms of a guest, mostly in heavily doped or implanted samples, r²SCAN's mean miss was 2.55 eV (89%), with every sign right. Most of that miss is from two shifts in SiO₂ between forms of opposite charge, which it made about 2.5 times too large.", "known_error": "In our tests in r²SCAN, a cell about twice as large moved 35 shifts at 16 charged defects by a mean 0.02 eV (1.5% of their mean size) and at most 0.08, and 12 shifts at 6 neutral ones by a mean 0.04 eV (6%) and at most 0.15, at a deep defect in silicon. A cutoff of 600 eV with harder PAW files for the light elements moved 20 shifts by a mean 0.01 eV (0.7%). Like atoms' core levels in the perfect cells differ by up to 0.04 eV, and mostly by under 0.01, so a shift of under 0.1 eV means little. Searching 47 defects again, with three times the random moves, found a state that was over 0.1 eV lower at 5 of their 154 stable charges (3%), all in oxides.", "notes": ["Pb's PAW file holds its 5s and 5p shells frozen. It wasn't tested, but in our tests on gas molecules such files made W's and Pt's 4f shifts 31 and 4% larger than all-electron ΔSCF's in PySCF."], "lines": [{"line": "Pb 4f", "atom": "Pb1", "which": "the defect's own Pb", "neighbours_in_r²SCAN": "4 Se at 2.66 Å", "Bader_charge_in_r²SCAN_e": 0.98, "against": "the line of Pb_Zn(0) in the same crystal", "no_value": {"r²SCAN": "With the core hole, a level was partly filled."}}, {"line": "Se 3d", "atom": "Se5", "which": "the Se whose bonds the defect changes most, or one of several such, which is on or near a site of its own, 2.7 Å from the nearest part of the defect", "neighbours_in_r²SCAN": "3 Zn at 2.53 Å and 1 Pb at 2.66 Å", "Bader_charge_in_r²SCAN_e": -0.66, "against": "the line of Se in the perfect crystal", "no_value": {"r²SCAN": "With the core hole, the far atoms feel about half of the usual charge or less, by a rough test of ours. So unless a filled defect level is only polarised, the valence band may have given the defect much of an electron, leaving a hole spread over the cell, whose energy this cell can't give."}}, {"line": "Zn 2p", "atom": "Zn6", "which": "of the Zn at and around the defect, the one with the largest initial-state shift, which is on or near a site of its own, 4.1 Å from the nearest part of the defect", "neighbours_in_r²SCAN": "4 Se at 2.42 to 2.53 Å", "Bader_charge_in_r²SCAN_e": 0.8, "against": "the line of Zn in the perfect crystal", "shift_eV": {"r²SCAN": 0.71, "HSE06": 0.74, "PBEsol": 0.67}, "agreement_between_methods": "The three methods agree on the sign. They span 0.07 eV, or 10% of their mean size.", "parts_in_r²SCAN_eV": {"initial_state": 0.75, "screening": -0.04}, "alignment_and_images_included_in_r²SCAN_eV": 0.52, "reference_sites_in_r²SCAN": [{"neighbours": "4 Se at 2.45 Å", "Bader_charge_e": 0.8}]}], "structure_in_r²SCAN": {"shape": "One Pb lies on a 4-fold site of Zn, with 4 Se at 2.66 Å.", "largest_force_eV_per_Å": 0.03, "triplet_above_the_closed_shell_at_this_structure_and_k_point_eV": 0.73, "nearest_and_most_shifted_atoms": {"columns": "atom, x, y and z (Å from the defect's middle), Bader charge (e), and initial-state shift (eV; Pb 4f, Se 3d and Zn 2p) from its own site in the perfect crystal, or for one of the defect's own atoms from its reference", "rows": ["Pb1 0.000 0.000 0.000 +0.98 +2.08", "Se2 1.541 1.540 1.526 -0.66 +1.40", "Se3 -1.526 1.539 -1.541 -0.66 +1.40", "Se4 1.538 -1.526 -1.542 -0.66 +1.40", "Se5 -1.536 -1.537 1.534 -0.66 +1.41", "Zn6 -2.918 0.072 2.914 +0.80 +0.75", "Zn7 -2.912 2.922 0.062 +0.80 +0.75", "Zn8 2.920 -2.914 0.061 +0.80 +0.74", "Zn9 0.073 -2.918 2.916 +0.80 +0.75", "Zn10 -0.065 2.923 2.912 +0.80 +0.75", "Zn11 -2.917 -2.920 -0.076 +0.80 +0.75", "Zn12 2.925 -0.066 2.913 +0.80 +0.75", "Zn13 -2.913 -0.068 -2.925 +0.80 +0.75", "Zn14 -0.065 -2.914 -2.926 +0.80 +0.75", "Zn15 2.922 2.923 -0.078 +0.80 +0.75", "Zn16 0.077 2.923 -2.925 +0.80 +0.75"]}, "references": {"Pb_Zn(0)": "One Pb lies on a 4-fold site of Zn, with 4 Se at 2.85 Å."}, "primitive_cell_Å": ["2.8333 -2.8333 0.0000", "-2.8333 0.0000 -2.8333", "2.8333 2.8333 0.0000"], "supercell_matrix": [[-3, 0, 3], [-3, 0, -3], [-3, -6, -3]], "nearest_image_Å": 17}, "run_times": ["r²SCAN relaxation in VASP, with core levels and a triplet's single point, 2 runs (216 atoms): 2,296 to 2,536 s each on 16 vCPUs (AMD EPYC, Intel Xeon).", "r²SCAN relaxation of the perfect cell in VASP, with core levels (216 atoms): 1,270 s on 16 vCPUs (AMD EPYC).", "r²SCAN single point in VASP, and its Bader charges in critic2, 3 runs (216 atoms): 962 to 1,467 s each on 16 vCPUs (AMD EPYC).", "r²SCAN single points without a core hole and with each, in VASP, from a semilocal warm-up, 4 runs (216 atoms): 1,303 to 2,706 s each on 16 vCPUs (AMD EPYC, Intel Xeon).", "HSE06 single point without a core hole, in VASP, from a semilocal warm-up, 2 runs (216 atoms): 5,479 to 6,090 s each on 16 vCPUs (Intel Xeon).", "HSE06 single point with a core hole, in VASP, from a semilocal warm-up, 2 runs (216 atoms): 5,319 to 6,619 s each on 16 vCPUs (AMD EPYC, Intel Xeon).", "PBEsol single points without a core hole and with each, in VASP, from a semilocal warm-up, 2 runs (216 atoms): 1,266 to 2,535 s each on 16 vCPUs (AMD EPYC, Intel Xeon).", "PBEsol single point without a core hole, in VASP, from a semilocal warm-up (216 atoms): 450 s on 16 vCPUs (AMD EPYC)."]}